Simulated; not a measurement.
{"material": "amorphous Zr₈₅Ta₉La₆ oxide", "nominal_atomic_percent": {"La": 1.99, "O": 66.83, "Ta": 2.99, "Zr": 28.19}, "how_its_cells_were_made": "The learned potential PET-MAD-S 1.6 cooled 6 melts of about 100 atoms (starting temperature 3800 to 4300 K) at 83 to 94 K/ps, with its pressure corrected to DFT's, to 45% of their starting temperature, and then to 300 K in a few ps. VASP, in r²SCAN+rVV10 without spin, then relaxed each glass's atoms and volume at 0 K. Springs kept the hot anions from pairing. So fast a quench leaves more disorder than a real glass has, and the composition may really crystallise or unmix.", "cell": "Number 5 of 6. One cell's values scatter about the glass's.", "atoms_in_the_cell": {"La": 1, "O": 67, "Ta": 3, "Zr": 29}, "structure": {"method": "A learned potential's quench, last relaxed in r²SCAN+rVV10 by our DFT code.", "cubic_cell_side_angstrom": 10.901, "positions_angstrom": {"La": [[7.13, 9.28, 10.74]], "O": [[7.0, 6.08, 3.13], [6.98, 7.14, 8.47], [9.34, 10.67, 3.41], [10.35, 1.75, 6.75], [10.05, 4.74, 5.42], [9.9, 6.52, 9.7], [9.26, 4.87, 2.74], [3.1, 3.71, 0.97], [7.2, 6.1, 0.16], [3.19, 7.87, 5.21], [7.62, 6.14, 6.35], [5.78, 7.79, 5.13], [3.39, 1.34, 1.74], [1.53, 5.41, 8.38], [3.94, 8.55, 10.05], [9.91, 1.67, 9.72], [4.56, 3.11, 7.13], [3.39, 10.24, 7.59], [1.52, 8.0, 8.91], [5.57, 0.85, 7.54], [5.83, 3.86, 2.32], [9.82, 9.18, 10.82], [7.72, 2.14, 7.5], [4.93, 9.78, 1.17], [3.68, 2.4, 4.7], [2.58, 7.1, 2.74], [5.03, 5.27, 5.5], [8.78, 10.33, 6.16], [2.21, 1.86, 7.33], [7.44, 3.98, 5.03], [8.39, 7.86, 4.58], [4.22, 7.33, 7.69], [8.37, 0.16, 1.09], [1.94, 9.25, 0.53], [0.46, 3.68, 1.01], [8.97, 4.17, 10.69], [1.94, 4.36, 6.19], [3.66, 6.56, 0.59], [9.89, 7.47, 7.25], [0.87, 2.23, 4.23], [9.79, 4.45, 8.01], [9.15, 2.11, 4.41], [4.27, 10.6, 5.07], [3.06, 9.58, 2.91], [8.47, 9.34, 8.57], [7.08, 0.7, 9.64], [8.47, 2.61, 1.91], [0.12, 8.63, 2.67], [4.17, 5.09, 8.84], [1.35, 5.94, 10.85], [0.71, 6.98, 5.23], [0.25, 1.16, 1.69], [4.21, 2.42, 9.78], [1.04, 4.57, 3.29], [5.14, 7.71, 2.6], [6.17, 1.68, 4.31], [0.46, 10.23, 8.41], [6.63, 3.13, 10.71], [3.55, 4.7, 3.55], [6.38, 9.39, 7.04], [0.96, 10.16, 5.09], [5.99, 1.19, 1.76], [1.34, 3.08, 9.53], [7.93, 8.42, 1.8], [1.88, 0.69, 10.05], [6.76, 4.44, 8.29], [6.52, 10.08, 3.46]], "Ta": [[6.92, 8.21, 3.31], [3.51, 8.48, 1.26], [2.16, 3.59, 4.53]], "Zr": [[7.5, 0.08, 7.65], [2.43, 9.77, 9.37], [8.08, 5.63, 9.34], [1.45, 8.49, 4.1], [4.27, 6.66, 4.09], [7.68, 0.99, 3.09], [4.48, 8.93, 6.39], [8.96, 3.24, 6.4], [10.38, 3.12, 2.85], [10.36, 8.49, 9.05], [10.3, 10.09, 1.63], [4.89, 2.63, 0.87], [5.91, 2.58, 8.67], [5.54, 3.57, 4.34], [10.26, 0.37, 5.15], [3.04, 6.68, 9.51], [0.5, 1.31, 8.47], [8.33, 1.86, 10.85], [7.58, 4.71, 1.51], [2.81, 3.71, 8.17], [3.91, 1.13, 6.47], [5.64, 5.88, 7.35], [2.17, 5.34, 1.65], [0.26, 5.87, 6.74], [8.47, 5.76, 4.5], [8.0, 8.12, 6.72], [1.77, 2.02, 0.62], [0.01, 4.66, 10.02], [4.57, 0.04, 2.95]]}}, "density": {"method": "The volume that VASP's r²SCAN+rVV10 gave after the learned potential's quench.", "known_error": "It was 4% from the measured density (root mean square) in 45 oxide glasses and dense films.", "g_per_cm3": 5.64}, "thermal_conductivity": {"method": "Calculated by the harmonic theory of Allen and Feldman, in r²SCAN+rVV10 without spin, by our plane-wave PAW DFT code. That relaxed the cell's atoms again at its volume, to 0.003 eV/Å, and found its force constants by perturbation theory, at 500 eV and Γ. They were interpolated to 4×4×4 wavevectors, with the long-ranged forces of the Born charges. A mode's diffusivity sums its couplings to the others by the heat flux, and we gave that sum's delta function a Gaussian's standard deviation of 1.1 meV, which is four spacings of the lower half of the modes. The modes have Bose–Einstein statistics, and the structure is frozen at every temperature. Anharmonicity, the long free paths of sound waves, any electrons' heat and a film's interfaces are left out.", "known_error": "It usually reads low, and it failed its check on films. For about 55 bulk oxide glasses at room temperature, it gave a median 0.8 of the measured value, and 0.65 to 1.1 for eight in ten. About a quarter of those were measured as diffusivities, which we multiplied by our own heat capacities. For 19 oxide and nitride films the median was 0.8 too, but that range was 0.5 to 1.6, and it predicted the changes between one laboratory's films no better than assuming none. In–Zn and In–Ga–Zn oxides read 0.45 to 0.75, and no oxide of Hf or Zr could be checked. Other temperatures are nearly unchecked, and the cold values can be much lower still, as Si₃N₄'s was at 100 K.", "at_300_k_w_per_m_k": 0.932, "along_x_y_and_z_at_300_k_w_per_m_k": [0.882, 1.01, 0.903], "by_temperature_w_per_m_k": {"100 K": 0.447, "150 K": 0.638, "200 K": 0.773, "250 K": 0.867, "300 K": 0.932, "400 K": 1.01, "500 K": 1.05, "600 K": 1.08}}, "dielectric_response": {"method": "Perturbation theory in r²SCAN+rVV10 by our DFT code, on a shifted 2×2×2 mesh, with the ions' part from the harmonic modes at Γ. One soft mode can dominate that part in a cell.", "known_error": "These weren't themselves checked against measurements. In 356 oxide cells both constants were a median 2% above those of a method in VASP, whose static constant erred by about 25% against measured oxides. That one was 1.6 to 1.8 times too high for five of nine films with much La or Zr, and only 0.4 to 0.6 of the four highest measured constants, those of Nb₂O₅, SrTa₂O₆, LaLuO₃ and a bismuth borate.", "electronic_dielectric_constant": 4.54, "static_dielectric_constant": 22.0, "mean_born_charges_e": {"La": 4.42, "O": -2.55, "Ta": 5.54, "Zr": 5.17}}, "run_times": ["r²SCAN+rVV10 relaxation, perturbation theory with a field and Allen–Feldman sums in our DFT code (100 atoms): 625 s on 16 vCPUs (AMD EPYC)."]}